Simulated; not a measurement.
{"material": "amorphous SiO₂/largely crystalline HfO₂ with an oxide layer of 75% Ce and 25% Ga", "family": "dipole layers between amorphous silica and largely crystalline hafnia", "design": {"dopant": "Ce", "codopant": "Ga", "share": 25}, "added_cations_1e14_per_cm2": {"Ce": 5.44, "Ga": 1.81}, "method": "Learned potentials made this structure. NEP89 quenched the two films, and PET-MAD relaxed them, and then, with every mass set to 25 u, melted the middle of the stack at 5000 K, held it at 3200 K for 4.5 ps, cooled it to 1400 K in 9 ps and then to 100 K, and relaxed it. r²SCAN at 500 eV (PAW, Γ point, dipole correction) then relaxed it for up to 12 steps, towards 0.12 eV/Å. Atoms tagged 0 stayed where the potentials put them, and those tagged 2 moved as one body. The undoped stacks' and crystalline oxides' values were calculated beforehand in the DFT code, with the same PAW files. A threshold shift is the vacuum step of a blank, which is the same stack with a layer of HfO₂, less this stack's.", "check_against_measurements": "This method missed its check: for six elements, differences between mean shifts were 0.32 V off, where 0.25 was allowed and predicting no change gives 0.44. That supports a large change's direction, and not its size. The other quantities are unchecked. No measured shift was compared for Ce. No measured shift was compared for Ga.", "limits": "There is no silicon channel, gate metal or fixed charge, and the layer was put at the interface by hand. The potentials have no explicit long-range electrostatics. PET-MAD's energies favour large dipoles more than r²SCAN's do, so it probably exaggerates differences between layers. The slab's free faces can set its gap. The melt's height is fixed by an assumed volume for each oxide, which the added thickness mostly repeats.", "note": "This is one small glass. Its step scatters from glass to glass by 0.6 to 1.2 V, depending on the layer, so only the mean of many is a prediction. A state's shares are as the DFT code divides it among the atoms, and another division would give other shares.", "zero_of_the_shifts": "The blank only adds HfO₂ to HfO₂, which should shift nothing, yet its vacuum step lies 0.26 ± 0.05 V from that of the stack with no layer, for an unknown cause. So the zero of these shifts is unsure by about that much, and those from the blank were mostly more negative than the measured ones.", "threshold_shift_of_all_cells_V": {"mean": -0.463, "standard_error": 0.065, "cells": 123, "mean_from_the_stack_with_no_layer": -0.201}, "r2SCAN": {"vacuum_step_hafnia_less_silica_eV": -1.168, "slab_gap_eV": 1.358, "highest_filled_state_shares": {"O": 0.92, "Si": 0.0, "Hf": 0.03, "Ce": 0.04, "Ga": 0.0}, "lowest_empty_state_shares": {"O": 0.03, "Si": 0.0, "Hf": 0.0, "Ce": 0.97, "Ga": 0.0}, "threshold_shift_V": 0.192, "largest_force_left_eV_per_angstrom": 0.076, "dopants": {"Ce": {"effective_coordination_number": 5.06, "oxygen_bond_angstrom": 2.238, "share_of_its_oxygens_on_Si": 0.31, "share_of_its_oxygens_on_Hf": 0.66}, "Ga": {"effective_coordination_number": 3.96, "oxygen_bond_angstrom": 1.864, "share_of_its_oxygens_on_Si": 0.62, "share_of_its_oxygens_on_Hf": 0.25}}, "Si_O_Si_bridges": 42, "oxygens_on_one_Si": 12, "O_O_bonds": 0}, "structure_from_the_learned_potentials": {"cell_angstrom": [10.5, 10.5, 29.0], "elements": "O O O O O O Si O Si Si Si O O O O O Si Si Si O O O O O O Si Si Si O O O Si O O O O Si O O O O Si O O O O Si Si O O Si Si O O Si O O O O O Si Si Si Si O O O Si O O O Si O O Hf O O Hf O Hf O O O Hf O Hf O O O O Hf O Hf Hf Hf Hf O O O O O O Hf O O O Hf O Hf O O O O Hf O O Hf Hf O O O Hf O O Hf O Hf O O O Hf Hf O O O Hf Hf O O O O Hf O O Ce O Ce O O O O Ce O O O O Ce Ce O O Ce O O O Ga Ga O", "tags": "10111001101101000101001001100010000101111001000010001111001111100101010121112212222122111221211121121122211112112222121221122112211122122111222111111111111111111111111", "positions_angstrom": [[7.572, 10.424, 9.533], [5.072, 6.774, 6.328], [2.63, 8.485, 10.732], [9.843, 3.181, 11.985], [1.454, 6.691, 12.34], [7.881, 7.636, 5.991], [1.552, 8.604, 6.333], [6.051, 8.364, 10.541], [4.215, 5.231, 9.615], [4.148, 9.952, 6.166], [6.941, 9.699, 10.889], [3.391, 6.158, 10.6], [2.979, 3.093, 6.235], [1.035, 3.874, 14.052], [3.766, 5.393, 8.058], [9.77, 1.144, 8.422], [4.413, 2.364, 6.466], [8.574, 7.936, 12.815], [8.202, 1.289, 8.826], [4.014, 3.764, 10.292], [1.189, 4.68, 7.817], [5.832, 3.13, 6.158], [1.081, 6.715, 9.622], [2.469, 7.542, 7.198], [9.342, 5.638, 5.27], [2.066, 6.994, 10.872], [0.686, 2.827, 12.82], [9.357, 4.074, 5.716], [6.7, 7.83, 8.182], [0.802, 9.751, 7.197], [0.315, 3.59, 16.723], [0.252, 5.694, 8.678], [4.373, 0.968, 5.618], [9.897, 6.681, 7.677], [2.63, 5.498, 5.735], [5.73, 5.782, 9.651], [3.447, 0.871, 8.62], [8.108, 2.341, 10.07], [0.874, 10.166, 9.984], [7.468, 2.356, 12.844], [7.76, 4.52, 11.379], [7.42, 2.819, 6.438], [1.883, 1.278, 8.436], [3.486, 4.701, 12.787], [0.444, 3.66, 5.628], [4.423, 2.023, 8.055], [1.805, 4.212, 6.36], [0.62, 0.262, 8.436], [7.314, 7.477, 13.689], [3.784, 10.035, 7.758], [9.432, 7.019, 6.137], [6.34, 7.835, 6.605], [8.212, 9.131, 11.783], [9.83, 4.954, 9.796], [6.555, 7.159, 9.614], [1.166, 7.193, 15.839], [8.34, 2.939, 5.03], [7.462, 1.465, 7.372], [4.107, 7.057, 14.069], [3.508, 0.444, 10.173], [3.481, 3.405, 11.812], [8.763, 5.638, 10.822], [4.197, 5.444, 14.015], [3.541, 6.37, 6.783], [8.438, 3.956, 7.114], [2.568, 10.415, 12.387], [2.795, 9.296, 5.46], [8.256, 2.978, 11.59], [5.598, 9.187, 6.04], [4.671, 8.716, 16.598], [0.24, 7.899, 5.594], [2.288, 10.029, 10.823], [7.838, 3.087, 21.952], [4.45, 2.326, 12.491], [2.456, 6.451, 19.818], [8.877, 5.562, 15.151], [7.837, 10.088, 21.952], [3.999, 1.333, 22.449], [8.889, 4.743, 20.405], [1.334, 6.582, 23.544], [7.881, 1.335, 23.909], [10.366, 6.584, 22.15], [10.365, 3.084, 22.152], [7.797, 3.035, 19.771], [2.628, 4.833, 23.92], [1.334, 3.082, 23.544], [1.293, 4.849, 19.68], [7.474, 4.77, 18.448], [8.781, 2.626, 18.038], [7.881, 4.835, 23.907], [6.588, 3.082, 23.538], [3.488, 6.746, 17.983], [9.251, 4.834, 22.436], [2.501, 3.338, 19.782], [5.299, 1.136, 18.846], [8.039, 10.197, 19.863], [0.188, 1.333, 23.965], [3.832, 4.863, 20.313], [4.256, 2.989, 15.382], [5.442, 1.332, 23.97], [9.212, 6.43, 17.922], [9.25, 6.514, 12.14], [1.334, 10.082, 23.545], [0.187, 4.834, 23.966], [2.588, 6.586, 21.963], [1.001, 7.708, 19.408], [8.893, 4.449, 16.947], [9.054, 10.097, 18.169], [3.955, 0.165, 16.069], [10.364, 10.082, 22.153], [1.197, 9.949, 18.256], [3.788, 1.386, 20.3], [5.112, 10.083, 22.157], [6.588, 6.582, 23.538], [2.628, 1.336, 23.921], [5.441, 8.332, 23.97], [3.266, 7.412, 15.854], [9.251, 1.333, 22.437], [5.535, 1.147, 16.876], [2.586, 3.087, 21.961], [7.839, 6.587, 21.951], [8.058, 6.429, 19.666], [4.855, 0.418, 14.33], [2.629, 8.335, 23.918], [4.0, 8.332, 22.447], [1.376, 1.622, 19.494], [2.399, 10.343, 19.797], [5.441, 4.833, 23.969], [7.88, 8.334, 23.906], [3.119, 3.509, 17.85], [4.912, 8.293, 18.571], [2.285, 3.369, 15.994], [0.187, 8.332, 23.966], [5.112, 3.083, 22.157], [3.647, 8.39, 20.223], [6.588, 10.082, 23.539], [9.252, 8.333, 22.436], [8.06, 6.79, 9.984], [9.18, 1.37, 20.321], [8.816, 8.288, 20.222], [5.112, 6.582, 22.155], [3.999, 4.832, 22.448], [2.586, 10.089, 21.962], [6.16, 6.869, 19.195], [0.86, 10.024, 14.292], [1.939, 2.875, 11.763], [5.36, 4.774, 17.637], [6.26, 9.716, 18.99], [2.663, 9.255, 15.196], [2.184, 1.351, 16.074], [3.209, 5.252, 15.399], [6.07, 2.521, 14.556], [7.206, 3.687, 16.046], [0.421, 1.384, 13.475], [5.75, 4.924, 14.015], [9.89, 8.322, 13.703], [10.392, 8.281, 17.725], [0.339, 6.119, 14.069], [5.95, 0.122, 11.701], [6.756, 1.294, 20.185], [10.492, 1.267, 17.694], [10.326, 10.166, 16.03], [6.0, 6.225, 16.341], [3.752, 10.288, 18.327], [4.402, 0.479, 12.542], [7.05, 6.059, 14.798], [5.772, 3.13, 18.971]]}, "structure_after_r2SCAN": {"cell_angstrom": [10.5, 10.5, 29.0], "elements": "O O O O O O Si O Si Si Si O O O O O Si Si Si O O O O O O Si Si Si O O O Si O O O O Si O O O O Si O O O O Si Si O O Si Si O O Si O O O O O Si Si Si Si O O O Si O O O Si O O Hf O O Hf O Hf O O O Hf O Hf O O O O Hf O Hf Hf Hf Hf O O O O O O Hf O O O Hf O Hf O O O O Hf O O Hf Hf O O O Hf O O Hf O Hf O O O Hf Hf O O O Hf Hf O O O O Hf O O Ce O Ce O O O O Ce O O O O Ce Ce O O Ce O O O Ga Ga O", "tags": "10111001101101000101001001100010000101111001000010001111001111100101010121112212222122111221211121121122211112112222121221122112211122122111222111111111111111111111111", "positions_angstrom": [[7.64, 10.402, 9.526], [5.072, 6.774, 6.328], [2.73, 8.5, 10.517], [9.892, 3.272, 11.873], [1.528, 6.889, 12.289], [7.881, 7.636, 5.991], [1.552, 8.604, 6.333], [6.097, 8.355, 10.559], [4.254, 5.234, 9.588], [4.148, 9.952, 6.166], [7.018, 9.676, 10.876], [3.414, 6.143, 10.575], [2.979, 3.093, 6.235], [1.118, 3.846, 13.885], [3.766, 5.393, 8.058], [9.77, 1.144, 8.422], [4.413, 2.364, 6.466], [8.606, 7.88, 12.791], [8.202, 1.289, 8.826], [4.069, 3.745, 10.189], [1.189, 4.68, 7.817], [5.832, 3.13, 6.158], [1.082, 6.71, 9.618], [2.469, 7.542, 7.198], [9.342, 5.638, 5.27], [2.128, 7.041, 10.796], [0.735, 2.819, 12.653], [9.357, 4.074, 5.716], [6.7, 7.83, 8.182], [0.802, 9.751, 7.197], [0.451, 3.633, 16.542], [0.252, 5.694, 8.678], [4.373, 0.968, 5.618], [9.897, 6.681, 7.677], [2.63, 5.498, 5.735], [5.765, 5.782, 9.639], [3.447, 0.871, 8.62], [8.097, 2.378, 10.018], [0.878, 10.166, 9.985], [7.593, 2.316, 12.775], [7.758, 4.537, 11.351], [7.42, 2.819, 6.438], [1.883, 1.278, 8.436], [3.498, 4.653, 12.65], [0.444, 3.66, 5.628], [4.423, 2.023, 8.055], [1.805, 4.212, 6.36], [0.62, 0.262, 8.436], [7.321, 7.395, 13.593], [3.784, 10.035, 7.758], [9.432, 7.019, 6.137], [6.34, 7.835, 6.605], [8.29, 9.1, 11.77], [9.824, 4.935, 9.763], [6.582, 7.16, 9.612], [1.269, 7.149, 15.701], [8.34, 2.939, 5.03], [7.462, 1.465, 7.372], [4.204, 7.028, 13.824], [3.539, 0.464, 10.171], [3.517, 3.362, 11.681], [8.781, 5.636, 10.791], [4.271, 5.414, 13.823], [3.541, 6.37, 6.783], [8.438, 3.956, 7.114], [2.604, 10.332, 12.327], [2.795, 9.296, 5.46], [8.303, 3.008, 11.522], [5.598, 9.187, 6.04], [4.837, 8.715, 16.282], [0.24, 7.899, 5.594], [2.319, 10.009, 10.757], [8.109, 3.008, 21.654], [4.482, 2.285, 12.356], [2.713, 6.442, 19.572], [8.979, 5.541, 14.973], [8.108, 10.01, 21.655], [4.27, 1.255, 22.152], [9.152, 4.65, 20.11], [1.605, 6.504, 23.247], [8.152, 1.257, 23.612], [10.637, 6.506, 21.853], [10.636, 3.006, 21.855], [7.999, 2.955, 19.511], [2.9, 4.754, 23.623], [1.605, 3.004, 23.247], [1.521, 4.873, 19.422], [7.645, 4.731, 18.252], [8.889, 2.558, 17.719], [8.152, 4.756, 23.61], [6.86, 3.003, 23.241], [3.643, 6.751, 17.721], [9.522, 4.755, 22.139], [2.655, 3.279, 19.531], [5.481, 1.051, 18.624], [8.246, 10.119, 19.583], [0.459, 1.254, 23.667], [4.06, 4.811, 19.986], [4.31, 3.017, 15.133], [5.713, 1.253, 23.672], [9.464, 6.379, 17.725], [9.327, 6.491, 12.094], [1.606, 10.003, 23.247], [0.458, 4.756, 23.669], [2.859, 6.508, 21.665], [1.478, 8.058, 19.39], [9.026, 4.425, 16.749], [9.321, 9.963, 17.923], [3.989, 0.127, 15.9], [10.635, 10.004, 21.856], [1.439, 9.917, 17.775], [3.995, 1.283, 20.024], [5.383, 10.004, 21.86], [6.859, 6.503, 23.24], [2.9, 1.258, 23.624], [5.712, 8.253, 23.672], [3.426, 7.415, 15.622], [9.522, 1.255, 22.14], [5.565, 1.215, 16.635], [2.857, 3.009, 21.664], [8.11, 6.508, 21.654], [8.27, 6.357, 19.451], [4.89, 0.395, 14.177], [2.9, 8.257, 23.621], [4.272, 8.254, 22.15], [1.605, 1.505, 19.202], [2.55, 10.113, 19.486], [5.712, 4.754, 23.672], [8.152, 8.256, 23.609], [3.27, 3.494, 17.613], [5.183, 8.214, 18.242], [2.386, 3.382, 15.776], [0.458, 8.253, 23.669], [5.383, 3.004, 21.86], [4.042, 8.293, 19.967], [6.859, 10.003, 23.242], [9.523, 8.254, 22.139], [8.095, 6.806, 9.966], [9.41, 1.293, 19.987], [9.096, 8.212, 19.921], [5.384, 6.503, 21.858], [4.27, 4.754, 22.151], [2.857, 10.01, 21.665], [6.399, 6.821, 18.949], [0.887, 9.987, 14.071], [1.973, 2.849, 11.582], [5.501, 4.686, 17.459], [6.517, 9.675, 18.607], [2.683, 9.231, 15.054], [2.264, 1.375, 15.859], [3.278, 5.264, 15.197], [6.12, 2.441, 14.407], [7.238, 3.808, 15.869], [0.453, 1.361, 13.241], [5.808, 4.867, 13.823], [9.889, 8.238, 13.733], [10.63, 8.242, 17.588], [0.434, 6.099, 13.966], [6.049, 0.145, 11.655], [6.972, 1.205, 19.934], [10.674, 1.255, 17.442], [10.335, 10.392, 15.72], [6.003, 6.273, 16.18], [3.958, 10.157, 18.084], [4.446, 0.444, 12.396], [7.09, 5.949, 14.682], [5.978, 3.046, 18.754]]}, "run_times": ["melt and quench of 2 cells with the learned potential PET-MAD, 64 runs (167 atoms): 2,063 to 5,001 s each on 4 vCPUs (AMD EPYC, Intel Xeon).", "r²SCAN relaxation, 128 runs (167 atoms): 434 to 13,799 s each on 16 vCPUs (AMD EPYC, Intel Xeon).", "HSE06 single point, 4 runs (167 atoms): 563 to 1,136 s each on 16 vCPUs (AMD EPYC, Intel Xeon)."]}